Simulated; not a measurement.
{"formula": "PS3F", "space_group": "Pc", "property": "large polarons", "method": {"name": "r²SCAN+rVV10, by Fröhlich's model and Feynman's solution of it, from the band masses, the Born charges and the vibrations at Γ, with the response to a field in r²SCAN", "program": "dft", "known_error": "In our tests on six simple semiconductors and halides, the electrons' coupling lay within 20% of the value that follows from measurements in five (listed by Devreese, arXiv:cond-mat/0004497) and was half of it in CuCl (whose measured phonon we took from memory), and holes, edges of d or f bands and compounds of Pb, Bi or Po weren't tested."}, "notes": ["Masses are in electron masses, at the polar phonons' energy from each band edge, and α is the Fröhlich coupling. The model leaves out short-range forces, which can trap a carrier whatever its α.", "Here k is in the reciprocal vectors of the cell that is given.", "The remaining notes are on the crystal's structure and ground state.", "The gap in r²SCAN+rVV10 is typically 20 to 30% too narrow, by our tests."], "caution": "The crystal's structure or ground state is in some doubt; see the notes after the results.", "values": {"electron_frohlich_coupling": 1.16, "electron_polaron_binding_meV": 51, "electron_polaron_mass_m_e": 2.1, "hole_frohlich_coupling": 1.04, "hole_polaron_binding_meV": 45, "hole_polaron_mass_m_e": 1.8, "mean_longitudinal_polar_phonon_meV": 43}, "structure": {"cell": {"a": 6.504, "b": 6.433, "c": 6.952, "beta": 129.59}, "sites": [["P", "2a", 0, 0.1981, 0], ["S", "2a", -0.0834, 0.1189, 0.5126], ["S", "2a", 0.2225, 0.2119, 0.872], ["S", "2a", 0.6892, 0.3665, 0.829], ["F", "2a", 0.2371, 0.2566, 0.2774]], "relaxed_in": "r²SCAN+rVV10", "starting_structure": "a calculated one from the Alexandria database"}, "ground_state": {"method": "r²SCAN+rVV10", "program": "dft", "energy_above_hull_meV_per_atom": 79, "magnetic_order": "none"}, "notes_on_the_results": {"notes": ["ε∞ is 3.93 and ε₀ is 4.72, and 1/ε∞ − 1/ε₀, as a mean over directions, is 0.0419. The longitudinal polar modes that screen most lie between 7 and 107 meV. One mean stands for them only roughly.", "Electrons, at the zone-boundary point k = (0.5, 0, 0): the conductivity mass is 1.7, and α uses ⟨√m⟩² = 1.9. Summed over the polar modes, α is 1.16, and with a mean phonon of 43 meV the length √(ħ/2mω) is 6.9 Å. The polaron is bound by 50.6 meV, and its mass is 2.1. With the band's anisotropy, the coupling is taken to add to the polaron's mass as α = 1.31 would in a round band. By direction and band, the masses run from about 0.98 to 5.6 or more, so one mass stands for them only roughly.", "Holes, at a point near k = (0.06, 0, −0.51): the conductivity mass is 1.5, and α uses ⟨√m⟩² = 1.6. Summed over the polar modes, α is 1.04, and with a mean phonon of 43 meV the length √(ħ/2mω) is 7.5 Å. The polaron is bound by 44.9 meV, and its mass is 1.8.", "The remaining notes are on the crystal's structure and ground state.", "The crystal's relaxation moved far from the starting structure."]}, "run_times": {"this_property": ["r²SCAN+rVV10 finite-difference Γ-point phonons with their ground state (10 atoms, 72 k-points): 2.2 min on 16 vCPUs (Intel Xeon).", "r²SCAN DFPT permittivity and Born charges with their ground state (10 atoms, 72 k-points, further k-points of its own for the field's response): 12 s on 16 vCPUs (Intel Xeon).", "r²SCAN+rVV10 single point with band energies, 2 runs (10 atoms, 48 k-points): 11 s (bands at 105 k-points) and 18 s (bands at 393 k-points) on 16 vCPUs (Intel Xeon).", "r²SCAN+rVV10 single point with band energies (10 atoms, 48 k-points, bands at 1 k-point): 8 s on 4 vCPUs (Intel Xeon).", "Together these used 47 vCPU-minutes."]}}